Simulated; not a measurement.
{"title": "SiHCl₃(g) → SiCl₃* + H*, at the two atoms of one dimer (bare Ge and bare Sn) on Ge(001)-2×1", "sort": "dissociative adsorption", "process": "epitaxy on Ge from the vapour, or its doping, pretreatment or contamination", "equation": "SiHCl₃(g) → SiCl₃* + H*", "surface": "Ge(001)-2×1: rows of dimers, eight to a cell. It is clean. The site is the two atoms of one dimer (Ge and Sn), which are bare. In the equation, * marks a group on the surface.", "molecules": ["trichlorosilane"], "series": [{"series": "dissociative adsorption, as the site's atoms change (reaction: SiHCl₃(g) → SiCl₃* + H*; crystal: Ge; face: (001)-2×1; cover of the other sites: none; site: the two atoms of one dimer)", "what_changes": "the site's atoms", "here": "at the two atoms of one dimer (bare Ge and bare Sn)"}, {"series": "dissociative adsorption, as the reaction changes (crystal: Ge; face: (001)-2×1; cover of the other sites: none; at the two atoms of one dimer (bare Ge and bare Sn))", "what_changes": "the reaction", "here": "SiHCl₃(g) → SiCl₃* + H*"}, {"series": "dissociative adsorption, as the cover of the other sites changes (reaction: SiHCl₃(g) → SiCl₃* + H*; crystal: Ge; face: (001)-2×1; at the two atoms of one dimer (bare Ge and bare Sn))", "what_changes": "the cover of the other sites", "here": "none"}, {"series": "dissociative adsorption, as the site changes (reaction: SiHCl₃(g) → SiCl₃* + H*; crystal: Ge; face: (001)-2×1; cover of the other sites: none; site's atoms: Ge and Sn)", "what_changes": "the site", "here": "at the two atoms of one dimer (bare Ge and bare Sn)"}], "method": {"slab": "The slab has 7 atomic layers, and was built at the bulk's r²SCAN+rVV10 lattice constants. Its lowest two layers are held, as is the underside's ending of H. The top's reconstruction and cover were chosen, and weren't tested against others. For this record DFT relaxed all but the 64 held atoms of the slab's 144 (SnGe₁₁₁H₃₂), in a periodic cell of 16.00 by 16.00 Å at 90° (2.56 nm²) that is 27.5 Å high.", "dft": "Plane-wave PAW DFT in our DFT code, with a cutoff of 510 eV (around which the plane waves fade out), the single k-point (0.25, 0.25), Gaussian smearing of 0.02 eV and a dipole correction. Each gas is one molecule in a box, at the same cutoff. Structures were converged on r²SCAN+rVV10's own forces, to 0.03 eV/Å unless a doubt says otherwise, by our optimiser, in which a learned potential only chooses the next point. Each energy is then a single point with a search for lower electronic states, magnetic ones included. The values in HSE06-D3(BJ), rev-vdW-DF2 and RPBE are such single points on r²SCAN+rVV10's structures, and not those methods' own minima or saddles. RPBE has no dispersion term, so can put a state that dispersion binds, as it does a large adsorbed molecule, far too high.", "search": "Paths were searched with the potential PET-MAD (PET-MAD-S 1.6, learned from r²SCAN without spin), with D3(BJ) added. From 2 choices of reacting atoms it relaxed 211 poses with the bonds half made, tried to climb from 18 of them to saddles, and drove the bonds from 36 other starts, and found 28 paths, repeats included. The choices were of these sorts: SiCl₃ goes to the Ge atom and H to the Sn atom; SiCl₃ goes to the Sn atom and H to the Ge atom. Some of those tries were on this slab with its other bare atoms of group IV capped by H, since the potential can let them catch the fragments. A saddle from there was only a first guess on the bare slab. 3 of the lowest paths were then tried in DFT. The record gives one that runs downhill from the gas if there is one, and otherwise the lowest, preferring those without side reactions. Each saddle has a negative curvature in DFT, and was followed down on both sides. A lower path, or another reaction altogether, may exist. Any barrier between the gas and the path's start wasn't searched for in DFT.", "zero_point_terms": "They are harmonic, from the vibrations of 11 atoms at and around the reacting bonds, with all the others held. Each is for r²SCAN+rVV10's own states, and needn't suit a method whose value is between others.", "warnings": "The optimiser's points go through the program's interface for dynamics, which can warn of a trajectory's energy whenever the search jumps to an unrelated structure. A real change of electronic state at a given structure shows against its single point, and is then listed as a doubt."}, "known_errors": ["This sort of step missed our check against measurements. Against 3 measured activation energies of hydrides' and HCl's sticking on Si(001) and Ge(001), with zero-point terms added and the lowest of our mechanisms for each, r²SCAN+rVV10 was off by 0.33 eV on average (98% of their mean size), and too low in each. On the same structures the error was 0.26 eV (77%) in HSE06-D3(BJ), 0.21 eV (62%) in rev-vdW-DF2, 0.19 eV (57%) in RPBE. An apparent activation energy of sticking is only a rough measure of the saddle's energy from the gas.", "In 94 random steps of this kind, a second search with two to four times the tries found a path more than 0.1 eV lower, or one with no barrier, in 6, where barriers averaged 1.0 eV. Six slower ones hadn't ended, and neither search can find a mechanism that wasn't among its routes.", "On our structures, mostly of non-metals, VASP's single points repeated 133 of r²SCAN+rVV10's barriers to 0.008 eV on average (1% of their mean size), and 159 reaction energies to 0.012 eV (1%). A finer k-mesh moved such values by under 0.01 eV on average (under 1%), and by 0.17 eV at most.", "Energies are electronic ones, extrapolated to no smearing, with no zero-point, thermal or entropy terms and no spin–orbit coupling. They hold for this slab and coverage, and the slab's size wasn't varied for this case."], "reacting_bonds": {"site_and_mechanism": "SiCl₃ goes to the Sn atom and H to the Ge atom", "bonds_to_form": ["Si145–Sn12", "H149–Ge11"], "bonds_to_break": ["Si145–H149"]}, "outcome": "One saddle was found on the path.", "values": [{"quantity": "barrier"}, {"quantity": "saddle's energy from the gas"}, {"quantity": "reverse barrier"}, {"quantity": "largest rise"}, {"quantity": "adsorption energy", "definition": "The energy of the adsorbed complex less that of the reactants apart. It's negative where the gas binds, before it reacts. Only places near the reacting sites were searched.", "eV": {"r²SCAN+rVV10": -0.44, "HSE06-D3(BJ)": -0.62, "rev-vdW-DF2": -0.39, "RPBE": 0.27}, "agreement": "The slab's 3 methods with dispersion agree on the sign, and span 0.23 eV, or 52% of r²SCAN+rVV10's value. RPBE, without dispersion, has the opposite sign to r²SCAN+rVV10.", "zero_point_term_to_add_eV": {"r²SCAN+rVV10": 0.01}}, {"quantity": "reaction energy", "definition": "The energy of the path's end less that of the reactants apart. It's negative where the step releases energy. The product is the minimum in which this path ends, and may not be the lowest.", "eV": {"r²SCAN+rVV10": -1.4, "HSE06-D3(BJ)": -1.58, "rev-vdW-DF2": -1.07, "RPBE": -0.42}, "agreement": "The slab's 3 methods with dispersion agree on the sign, and span 0.51 eV, or 36% of r²SCAN+rVV10's value. RPBE, without dispersion, has the same sign as r²SCAN+rVV10.", "zero_point_term_to_add_eV": {"r²SCAN+rVV10": -0.01}}], "states": {"about": "All of these are r²SCAN+rVV10's, unless a key names another method. An atom's number is its place in the cell, and a bonded neighbour is any atom within about 1.3 times the sum of the covalent radii, which at a saddle can be a mere contact. Energies count from the surface before the step, with any arriving gas far away. An imaginary wavenumber is from DFT's curvature along a direction that the optimiser's model gave, so its size is a lower limit. Stiff vibrations are the harmonic ones above 1300 cm⁻¹, of the atoms around the reacting bonds alone. Bader's charges are left out where their basins were doubtful, and on a slab with covalent bonds between like atoms, where their signs can mislead. Löwdin's are on another scale, and are too positive by the electrons that their orbitals miss, as their mean shows. A slab's gap and edges are those of the whole thin slab at its k-points, surface states and underside included, so they aren't the material's own. Those points omit Γ, so they can overstate even the slab's gap, and serve only to compare states. Where a molecule has no bound empty level, its LUMO is a state of its box. The dipole is the whole cell's, and is positive where its positive end is on top.", "in_order": [{"state": "the surface before the step", "is": "a minimum", "bonded_neighbours_Å": {"Ge11": "Ge27 2.43, Ge23 2.43, Sn12 2.74", "Sn12": "Ge24 2.72, Ge28 2.72, Ge11 2.74"}, "loewdin_charges_e": {"Ge11": 0.14, "Sn12": 0.09, "mean of all atoms": 0.03}, "gap_eV": {"r²SCAN+rVV10": 0.74, "HSE06-D3(BJ)": 1.09}, "band_edges_from_the_vacuum_eV": {"r²SCAN+rVV10": {"highest_filled": -5.12, "lowest_empty": -4.38}, "HSE06-D3(BJ)": {"highest_filled": -5.21, "lowest_empty": -4.12}}, "dipole_e_Å": -0.07}, {"state": "the arriving gas", "is": "a molecule of SiHCl₃", "lengths_Å": {"Si145–H149": 1.47}, "stiff_vibrations_per_cm": [2303], "bonded_neighbours_Å": {"Si145": "H149 1.47, Cl148 2.03, Cl146 2.03, Cl147 2.03", "H149": "Si145 1.47"}, "loewdin_charges_e": {"Si145": 1.09, "H149": -0.08, "mean of all atoms": 0.07}, "homo_lumo_gap_eV": {"r²SCAN+rVV10": 7.45, "HSE06-D3(BJ)": 8.21}}, {"state": "the adsorbed complex", "is": "a minimum off the path, the lowest that was found with the gas whole, which may lie at another site", "energy_eV": -0.44, "lengths_Å": {"Si145–H149": 1.47, "Cl147–Ge11": 3.04, "H149–Ge15": 3.12}, "stiff_vibrations_per_cm": [2295], "bonded_neighbours_Å": {"Ge11": "Ge27 2.44, Ge23 2.44, Sn12 2.76", "Ge15": "Ge31 2.52, Ge16 2.52, Ge27 2.53", "Si145": "H149 1.47, Cl146 2.02, Cl148 2.03, Cl147 2.05", "Cl147": "Si145 2.05", "H149": "Si145 1.47"}, "loewdin_charges_e": {"Ge11": 0.13, "Ge15": -0.13, "Si145": 1.07, "Cl147": -0.16, "H149": -0.08, "mean of all atoms": 0.03}, "gap_eV": {"r²SCAN+rVV10": 0.74, "HSE06-D3(BJ)": 1.09}, "dipole_e_Å": 0.07}, {"state": "the path's start", "is": "a minimum", "energy_eV": -0.33, "lengths_Å": {"Si145–Sn12": 4.31, "H149–Ge11": 2.16, "Si145–H149": 1.5}}, {"state": "the saddle", "is": "a saddle", "energy_eV": 0.37, "lengths_Å": {"Si145–Sn12": 2.84, "H149–Ge11": 1.74, "Si145–H149": 1.71}, "angles_deg": {"H149–Si145–Sn12": 75, "Si145–H149–Ge11": 136}, "imaginary_wavenumber_per_cm": 85, "stiff_vibrations_per_cm": [1341], "bonded_neighbours_Å": {"Ge11": "H149 1.74, Ge27 2.44, Ge23 2.44, Sn12 2.68", "Sn12": "Ge28 2.65, Ge24 2.65, Ge11 2.68, Si145 2.84", "Si145": "H149 1.71, Cl147 2.07, Cl146 2.07, Cl148 2.09, Sn12 2.84", "H149": "Si145 1.71, Ge11 1.74"}, "loewdin_charges_e": {"Ge11": 0.08, "Sn12": 0.13, "Si145": 0.94, "H149": -0.08, "mean of all atoms": 0.03}, "gap_eV": {"r²SCAN+rVV10": 0.79, "HSE06-D3(BJ)": 1.14}, "dipole_e_Å": -0.5}, {"state": "the path's end", "is": "a minimum", "energy_eV": -1.4, "lengths_Å": {"Si145–Sn12": 2.58, "H149–Ge11": 1.54, "Si145–H149": 4.81}, "stiff_vibrations_per_cm": [2049], "bonded_neighbours_Å": {"Ge11": "H149 1.54, Ge23 2.46, Ge27 2.46, Sn12 2.67", "Sn12": "Si145 2.58, Ge24 2.62, Ge28 2.62, Ge11 2.67", "Si145": "Cl148 2.04, Cl146 2.06, Cl147 2.06, Sn12 2.58", "H149": "Ge11 1.54"}, "loewdin_charges_e": {"Ge11": 0.05, "Sn12": 0.21, "Si145": 0.87, "H149": -0.01, "mean of all atoms": 0.03}, "gap_eV": {"r²SCAN+rVV10": 0.76, "HSE06-D3(BJ)": 1.12}, "dipole_e_Å": -0.24}]}, "structures": {"about": "Positions in Å of the reacting groups and the atoms that hold them, with the vacuum along +z. The slab is periodic in its plane, so two bonded atoms may be printed a cell apart. The minima and saddles are r²SCAN+rVV10's.", "the path's start": "Ge11 8.86 8.00 15.01; Sn12 11.43 8.00 16.01; Ge23 8.07 5.87 14.11; Ge24 11.92 6.09 14.13; Ge27 8.07 10.13 14.11; Ge28 11.92 9.92 14.14; Si145 7.79 8.01 18.31; Cl146 8.79 9.68 18.86; Cl147 8.78 6.35 18.90; Cl148 5.91 8.02 19.05; H149 7.68 7.99 16.82", "the saddle": "Ge11 8.70 8.00 15.04; Sn12 11.31 8.00 15.67; Ge23 8.06 5.84 14.10; Ge24 11.94 5.98 14.08; Ge27 8.06 10.16 14.10; Ge28 11.94 10.03 14.08; Si145 9.76 8.01 18.06; Cl146 10.64 9.77 18.70; Cl147 10.62 6.25 18.70; Cl148 8.04 8.03 19.24; H149 8.62 8.00 16.78", "the path's end": "Ge11 8.51 8.00 15.34; Sn12 11.18 8.00 15.48; Ge23 8.10 5.90 14.13; Ge24 11.92 5.95 14.03; Ge27 8.10 10.10 14.13; Ge28 11.92 10.06 14.03; Si145 12.69 8.00 17.57; Cl146 13.91 9.65 17.53; Cl147 13.92 6.35 17.52; Cl148 11.69 7.99 19.36; H149 7.95 8.00 16.78"}, "run_times": ["relaxations with the learned potential PET-MAD and D3(BJ) (144 atoms): 32 s on 8 vCPUs (AMD EPYC).", "r²SCAN+rVV10 relaxation in our DFT code, with the learned potential PET-MAD choosing the steps, 6 runs (144 to 149 atoms): 85 to 195 s each on 16 vCPUs (AMD EPYC, Intel Xeon).", "r²SCAN+rVV10 single point in our DFT code, with a search for lower electronic states, 9 runs (144 to 149 atoms): 162 to 729 s each on 16 vCPUs (AMD EPYC, Intel Xeon).", "search for the step's paths with the learned potential PET-MAD and D3(BJ), 2 runs (149 to 163 atoms): 1,893 to 6,916 s each on 16 vCPUs (AMD EPYC).", "r²SCAN+rVV10 relaxation of a molecule in our DFT code, with the learned potential PET-MAD choosing the steps (5 atoms): 15 s on 8 vCPUs (AMD EPYC).", "r²SCAN+rVV10 single point of a molecule in our DFT code, with a search for lower electronic states (5 atoms): 18 s on 8 vCPUs (AMD EPYC).", "r²SCAN+rVV10 search for saddles and their ends in our DFT code, with the learned potential PET-MAD choosing the steps (149 atoms): 2,732 s on 16 vCPUs (AMD EPYC).", "rev-vdW-DF2 single point of a molecule in our DFT code, with a search for lower electronic states (5 atoms): 12 s on 8 vCPUs (AMD EPYC).", "RPBE single point of a molecule in our DFT code, with a search for lower electronic states (5 atoms): 7 s on 8 vCPUs (AMD EPYC).", "HSE06-D3(BJ) single point of a molecule in our DFT code, with a search for lower electronic states (5 atoms): 16 s on 8 vCPUs (AMD EPYC).", "rev-vdW-DF2 single point in our DFT code, with a search for lower electronic states (144 atoms): 146 s on 16 vCPUs (AMD EPYC).", "RPBE single point in our DFT code, with a search for lower electronic states (144 atoms): 154 s on 16 vCPUs (AMD EPYC).", "HSE06-D3(BJ) single point in our DFT code, with a search for lower electronic states (144 atoms): 35 s on one H200.", "rev-vdW-DF2 single points on 3 structures in our DFT code, with a search for lower electronic states (149 atoms): 1,683 s on 16 vCPUs (Intel Xeon).", "RPBE single points on 3 structures in our DFT code, with a search for lower electronic states (149 atoms): 526 s on 16 vCPUs (AMD EPYC).", "HSE06-D3(BJ) single points on 3 structures in our DFT code, with a search for lower electronic states (149 atoms): 123 s on one H100.", "r²SCAN+rVV10 force constants by finite differences in our DFT code, 4 runs (144 to 149 atoms): 894 to 4,494 s each on 16 vCPUs (AMD EPYC, AMD EPYC 9755, Intel Xeon).", "r²SCAN+rVV10 force constants by finite differences in our DFT code (5 atoms): 65 s on 8 vCPUs (AMD EPYC)."]}